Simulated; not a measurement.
{"formula": "SrNb2O4", "space_group": "Pbcm", "property": "point defect", "of": {"defect": "O vacancy", "site": ["O", "4d", 0.4876, 0.6461, 0.25]}, "method": {"name": "r²SCAN supercell at one k-point, searched from several starting structures in PBEsol, relaxed in VASP, given its energies by single points in our DFT code, corrected for its size, and set against HSE06's band edges", "program": "VASP 6.6.1 for the supercells' structures, with our DFT code for their energies, our DFT code for the band edges and the permittivity, our DFT code for the search for higher spins, and pydefect 0.10.1 for the correction", "known_error": "Seven anion vacancies' levels were 0.6 eV from measured ones on average; formation energies were 0.5 eV off for Schottky and Frenkel pairs, nearly all in halides, and a like calculation of neutral oxygen vacancies was 0.8 eV off. All those tests but the oxygen vacancies' had VASP's energies for the supercells, and not our DFT code's. For those energies the cells weren't relaxed again in our DFT code, which would usually change the energies only slightly. A capture's relaxation and emission peak are more sensitive to that."}, "notes": ["O₂ is taken as no richer than at 1000 K and 1 bar, and all else is at 0 K.", "The remaining notes are on the crystal's structure and ground state.", "The gap in r²SCAN is typically 20 to 30% too narrow, by our tests."], "caution": "Some of these results are doubtful; see the notes after them.", "values": {"host_band_gap_eV": 1.89, "stable_charges": [0, -1], "further_charges_may_be_stable": true, "transition_levels": [{"charges": "0/-1", "above_valence_band_eV": 1.47, "below_conduction_band_eV": 0.42}], "formation_energy_with_fermi_level_at_valence_band_top_eV": {"0": 1.23, "-1": 2.7}, "formation_energy_with_fermi_level_in_mid_gap_eV": 1.23, "growth_for_these_energies": {"favours_the_defect": "most", "chemical_potentials_from_elements_at_0_K_eV": {"O": -4.75}, "in_equilibrium_with": ["elemental Nb", "solid Sr₄Nb₂O₉ from the Materials Project"]}, "opposite_growth": {"chemical_potentials_from_elements_at_0_K_eV": {"O": -3.97}, "in_equilibrium_with": ["solid SrNb₂O₆ from the Materials Project"], "adds_to_formation_energy_eV": 0.77}, "unpaired_electrons": {"0": 0, "-1": 1}, "capture_of_a_carrier": {"charge_before": -1, "captures": "hole", "zero_phonon_line_eV": 1.47, "relaxation_energy_eV": 0.28, "mean_phonon_energy_meV": 47, "huang_rhys_factor": null, "classical_barrier_to_nonradiative_capture_eV": null, "emission_peak_if_radiative_eV": 1.2, "emission_width_at_300_K_eV": 0.32}}, "structure": {"cell": {"a": 5.092, "b": 12.537, "c": 5.879}, "sites": [["Sr", "4d", 0.1987, 0.0036, 0.25], ["Nb", "4c", 0.3454, 0.25, 0], ["Nb", "4d", 0.1572, 0.7472, 0.25], ["O", "4d", 0.4876, 0.6461, 0.25], ["O", "4d", 0.4886, 0.8507, 0.25], ["O", "8e", 0.0093, 0.1445, 0.5044]], "relaxed_in": "r²SCAN", "starting_structure": "a calculated one from the Materials Project"}, "ground_state": {"method": "r²SCAN", "program": "our DFT code", "energy_above_hull_meV_per_atom": 0, "magnetic_order": "none"}, "notes_on_the_results": {"notes": ["Charges from +2 to −2 were calculated, in a supercell of 112 atoms whose images lie 11.8 Å apart. There, at one mean-value k-point, away from Γ, VASP relaxed 13 defect structures with PBEsol, and then, with r²SCAN, the best at each charge that the defect held. A relaxation stops, often at its first step in the second functional, once it is predicted to gain under 4 meV more in the first or 8 meV in the second, and that gain is counted. One that runs out of steps may have up to 50 meV left. The size correction (after Kumagai and Oba) uses a static permittivity of 8.0 to 14.1 by axis. Of three sites it is on the one that is lowest at a charge of 0, by 0.05 and 0.28 eV in PBEsol. Its other charges were started only there, and on another site its levels may differ.", "Aligned by the mean electrostatic potential, HSE06's valence-band top lies 0.28 eV below r²SCAN's, and its conduction-band bottom 0.30 eV above r²SCAN's, whose gap is 1.31 eV with the supercell's settings. Unless it is said below, a deep level stays put while those edges move, so its depth changes by that edge's shift.", "The formation energies and levels are from single points in our DFT code with r²SCAN, at the same k-point, on the structures that VASP relaxed: the perfect cell's and the defect's at charges of 0, −1 and −2. The elements' energies are our DFT code's too, as the chemical potentials are. The structures, the spins, the orbitals that decide which states count and the relaxation that follows a capture are VASP's. So are r²SCAN's own gap and band edges above.", "It isn't clear whether one of its orbitals shifts with a band edge from r²SCAN to HSE06, which leaves its level (−1/−2) unsettled.", "At a charge of 0, its 3 nearest Nb (at first 2.11 to 2.14 Å away) move by under 0.05 Å on average, its nearest Sr (at first 2.40 Å away) moves by under 0.05 Å on average, and its nearest O (at first 2.57 Å away) moves by under 0.05 Å on average. At a charge of −1, with one unpaired electron and 64% of the atoms' spin on two Nb, its 3 nearest Nb (at first 2.11 to 2.14 Å away) move by under 0.05 Å on average, its nearest Sr (at first 2.40 Å away) moves about 0.1 Å inwards, and its nearest O (at first 2.57 Å away) moves by under 0.05 Å on average. At a charge of −2, with two unpaired electrons and 69% of the atoms' spin on three Nb, its 3 nearest Nb (at first 2.11 to 2.14 Å away) move by under 0.05 Å on average, its nearest Sr (at first 2.40 Å away) moves about 0.25 Å inwards, and its nearest O (at first 2.57 Å away) moves about 0.05 Å inwards.", "Where a closed shell's last filled and first empty orbitals lay close in energy and were at least partly localised, our DFT code relaxed it in r²SCAN both without spin and as a triplet. For the charge of −2, where they lay 0.32 eV apart, the triplet was then relaxed in VASP too, and there it lies 0.05 eV lower than the closed shell, and so takes its place. So the spin at −2 is unsure in r²SCAN. No state with opposed spins and no net moment was sought.", "At a charge of −1 the defect can capture a hole from the valence-band top, which frees 1.47 eV. The atoms then move, by 1.6 amu^½ Å in mass-weighted distance, and give 0.28 eV to phonons, so the emission peaks at 1.20 eV. Of that relaxation, 0.07 eV is the correction for the cell's size, mostly for the ions' polarisation beyond it. The motion and its forces are only those within the cell. By the forces that set off that motion, the phonons' mean energy is 47 meV. That makes the band 0.27 eV wide at half its height in the cold, and 0.32 eV at 300 K. The classical barrier to capture and the Huang–Rhys factor are too sensitive to the small forces that were left on the initial structure to be given. Any error in HSE06's gap passes into these energies. Stiff modes rule the phonons' mean energy, so a Huang–Rhys factor made from it would be a lower bound. In our tests in GaN, this method's emission peaks were 0.15 to 0.9 eV too low.", "The energy at a charge of −2 turns on whether one of its orbitals shifts with a band edge from r²SCAN to HSE06, so neither that nor its levels are settled. Whether a charge more negative than −1 is stable isn't known, since that turns on an energy that this method can't give.", "These numbers aren't settled, and are only for information. With the Fermi level at the valence-band top, the formation energy came out at 4.57 eV at a charge of −2. Counted from the valence-band top, the runs put the level (−1/−2) at 1.87 eV.", "Each charge's spin was chosen in PBEsol, unless a triplet was run as above, and at a k-point that splits degenerate levels, so a higher one may be the true one."]}, "run_times": {"this_property": ["Our DFT code, r²SCAN single point, 5 runs: from 16 s (28 atoms, 24 k-points) to 2.7 min (111 atoms, 1 k-point, spin-polarised, charged cell) on 4 vCPUs (Intel Xeon), summing to 7.6 min.", "Our DFT code, HSE06 single point with band energies (28 atoms, 64 k-points, bands at 3 k-points): 2.8 min on 32 vCPUs (AMD EPYC).", "Our DFT code, r²SCAN single point with band energies (28 atoms, 64 k-points, bands at 4 k-points): 27 s on 4 vCPUs (AMD EPYC).", "Our DFT code, r²SCAN DFPT Γ-point phonons, permittivity and Born charges with their ground state (28 atoms, 48 k-points, further k-points of its own for the field's response): 2.4 min on 16 vCPUs (AMD EPYC).", "pydefect, finite-size charge corrections, 14 runs: 2 to 5 s each on 4 vCPUs, summing to 52 s.", "Our DFT code, r²SCAN relaxation of a supercell's atoms, to compare its spins (111 atoms, 1 k-point, 3 steps): 6.4 min on 4 vCPUs (Intel Xeon).", "Our DFT code, r²SCAN relaxation of a supercell's atoms, to compare its spins (111 atoms, 1 k-point, spin-polarised, 4 steps): 5.5 min on 16 vCPUs (Intel Xeon).", "Its runs, timed or not, include those on the perfect crystal, and any on an element, but not those behind its hull of competing phases."]}}